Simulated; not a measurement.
{"material": "amorphous Ga₀.₇Sc₀.₃O₁.₅ on GaN", "family": "amorphous insulators on GaN and silicon carbide", "design": {"channel": "GaN", "host": "Ga", "guest": "Sc", "share": 0.3, "nitrogen": 0}, "what": "one periodic stack of amorphous Ga₀.₇Sc₀.₃O₁.₅ and GaN(0001), with two interfaces", "formula": "Ga155Sc15H18N120O84", "method": "Quenched from the melt with the learned potential PET-MAD, and partly relaxed in r²SCAN with the channel's inner planes held. The barriers use this stack's line-up, HSE06 edges for the channel, and dielectric-dependent PBE0 edges for the vibrating glass. The channel is two mirrored halves, whose backs are capped with hydrogen and face each other across a gap.", "check_against_measurements": {"summary": "Barriers for holes were compared with 18 photoemission values from three groups, mostly of simple oxides on GaN. A change of insulator within one group's values was 0.63 eV off, against 1.03 eV for predicting no change, but among the metal oxides alone it was hardly better than predicting no change. Barriers for electrons failed the same check (1.6 eV off, no better than no change), and oxynitrides, the interface's own dipole and the other properties are unchecked.", "properties": {"barrier for holes": {"bar": "missed, with an error in a change of 0.63 eV, where 0.5 was allowed and predicting no change gives 1.03", "least_change_taken_as_resolved": "0.65 eV"}}, "failed": {"barrier for electrons": "an error in a change of 1.63 eV, against a bar of 0.50 and 1.60 for predicting no change"}}, "known_limit": "Against 12 measured cases on GaN and SiC, ten of this method's conduction edges were within about 0.8 eV, as often high as low. MgO's was about 3 eV too low, and that of an oxide of Al and Ti 1.5 eV too high. So a change in the barrier for electrons between insulators was no better than predicting none.", "caveats": ["By our own rule, a cell is partly crystallised if its cations' strongest Bragg peak is over half a perfect crystal's. Glassy ones have 0.15 to 0.4 of it, and some lie between.", "The hybrid's gaps of these glasses can miss those of real films by about 2 eV either way. Silica's is 9.9 eV against a measured 8.9 (Afanas'ev and Stesmans, 2000), and MgO's barriers on GaN are 2.3 eV for holes and 0.1 for electrons, against a measured 1.2 and 2.8 (Supardan and colleagues, 2019)."], "against_photoemission": "This very pair wasn't compared. In the check's Ga₂O₃ on GaN, the insulator's conduction edge over the channel's valence edge is 0.38 eV below one group's measured value, and the barrier for holes is within 0.1 eV of one group's measured value. This design may miss by another amount.", "quench_ps": 13.8, "partly_crystallised": false, "strongest_bragg_peak_of_the_cations": 0.318, "barriers_ev": {"electrons": 0.705, "holes": 1.28}, "r2scan_gap_at_one_k_point_ev": 2.147, "largest_force_left_ev_angstrom": 0.358, "structure_from_learned_potential": {"lattice_angstrom": [[9.567, 5.524, 0.0], [-9.567, 5.524, 0.0], [0.0, 0.0, 46.779]], "sites_fractional": [["Ga", 0.0031, 0.5032, 0.5999], ["Ga", 0.174, 0.8358, 0.6007], ["Ga", 0.001, 0.0029, 0.6021], ["Ga", 0.1723, 0.3361, 0.6005], ["Ga", 0.3367, 0.6679, 0.5981], ["Ga", 0.3355, 0.1657, 0.6001], ["Ga", 0.5063, 0.505, 0.6003], ["Ga", 0.6708, 0.8336, 0.5983], ["Ga", 0.5048, 0.004, 0.598], ["Ga", 0.6738, 0.3363, 0.6014], ["Ga", 0.8399, 0.671, 0.5977], ["Ga", 0.8345, 0.1675, 0.6007], ["N", 0.1689, 0.6685, 0.5856], ["N", 0.3358, 0.0021, 0.5855], ["N", 0.1692, 0.1678, 0.587], ["N", 0.3382, 0.5001, 0.5858], ["N", 0.5039, 0.8355, 0.5858], ["N", 0.5037, 0.3347, 0.588], ["N", 0.6703, 0.6667, 0.5849], ["N", 0.8377, 0.0032, 0.586], ["N", 0.6723, 0.1718, 0.5855], ["N", 0.8368, 0.5014, 0.5857], ["N", 0.0085, 0.8408, 0.587], ["N", 0.0041, 0.3352, 0.5876], ["Ga", 0.1665, 0.6671, 0.5442], ["Ga", 0.3331, 0.0001, 0.5442], ["Ga", 0.1666, 0.1664, 0.545], ["Ga", 0.3339, 0.4994, 0.5443], ["Ga", 0.5006, 0.8337, 0.5441], ["Ga", 0.5008, 0.3335, 0.5452], ["Ga", 0.6667, 0.6662, 0.5438], ["Ga", 0.8346, 0.0009, 0.5445], ["Ga", 0.6679, 0.168, 0.5443], ["Ga", 0.8334, 0.4995, 0.5443], ["Ga", 0.002, 0.8354, 0.5448], ["Ga", 0.0005, 0.3334, 0.5451], ["N", 0.0, 0.5, 0.5306], ["N", 0.1667, 0.8333, 0.5306], ["N", 0.0, 0.0, 0.5306], ["N", 0.1667, 0.3333, 0.5306], ["N", 0.3333, 0.6667, 0.5306], ["N", 0.3333, 0.1667, 0.5306], ["N", 0.5, 0.5, 0.5306], ["N", 0.6667, 0.8333, 0.5306], ["N", 0.5, 0.0, 0.5306], ["N", 0.6667, 0.3333, 0.5306], ["N", 0.8333, 0.6667, 0.5306], ["N", 0.8333, 0.1667, 0.5306], ["Ga", 0.0, 0.5, 0.4887], ["Ga", 0.1667, 0.8333, 0.4887], ["Ga", 0.0, 0.0, 0.4887], ["Ga", 0.1667, 0.3333, 0.4887], ["Ga", 0.3333, 0.6667, 0.4887], ["Ga", 0.3333, 0.1667, 0.4887], ["Ga", 0.5, 0.5, 0.4887], ["Ga", 0.6667, 0.8333, 0.4887], ["Ga", 0.5, 0.0, 0.4887], ["Ga", 0.6667, 0.3333, 0.4887], ["Ga", 0.8333, 0.6667, 0.4887], ["Ga", 0.8333, 0.1667, 0.4887], ["N", 0.1667, 0.6667, 0.4751], ["N", 0.3333, 1.0, 0.4751], ["N", 0.1667, 0.1667, 0.4751], ["N", 0.3333, 0.5, 0.4751], ["N", 0.5, 0.8333, 0.4751], ["N", 0.5, 0.3333, 0.4751], ["N", 0.6667, 0.6667, 0.4751], ["N", 0.8333, 1.0, 0.4751], ["N", 0.6667, 0.1667, 0.4751], ["N", 0.8333, 0.5, 0.4751], ["N", 0.0, 0.8333, 0.4751], ["N", 1.0, 0.3333, 0.4751], ["Ga", 0.1667, 0.6667, 0.4332], ["Ga", 0.3333, 1.0, 0.4332], ["Ga", 0.1667, 0.1667, 0.4332], ["Ga", 0.3333, 0.5, 0.4332], ["Ga", 0.5, 0.8333, 0.4332], ["Ga", 0.5, 0.3333, 0.4332], ["Ga", 0.6667, 0.6667, 0.4332], ["Ga", 0.8333, 1.0, 0.4332], ["Ga", 0.6667, 0.1667, 0.4332], ["Ga", 0.8333, 0.5, 0.4332], ["Ga", 0.0, 0.8333, 0.4332], ["Ga", 1.0, 0.3333, 0.4332], ["N", 0.0, 0.5, 0.4195], ["N", 0.1667, 0.8333, 0.4195], ["N", 0.0, 0.0, 0.4195], ["N", 0.1667, 0.3333, 0.4195], ["N", 0.3333, 0.6667, 0.4195], ["N", 0.3333, 0.1667, 0.4195], ["N", 0.5, 0.5, 0.4195], ["N", 0.6667, 0.8333, 0.4195], ["N", 0.5, 0.0, 0.4195], ["N", 0.6667, 0.3333, 0.4195], ["N", 0.8333, 0.6667, 0.4195], ["N", 0.8333, 0.1667, 0.4195], ["Ga", 0.0, 0.5, 0.3777], ["Ga", 0.1667, 0.8333, 0.3777], ["Ga", 0.0, 0.0, 0.3777], ["Ga", 0.1667, 0.3333, 0.3777], ["Ga", 0.3333, 0.6667, 0.3777], ["Ga", 0.3333, 0.1667, 0.3777], ["Ga", 0.5, 0.5, 0.3777], ["Ga", 0.6667, 0.8333, 0.3777], ["Ga", 0.5, 0.0, 0.3777], ["Ga", 0.6667, 0.3333, 0.3777], ["Ga", 0.8333, 0.6667, 0.3777], ["Ga", 0.8333, 0.1667, 0.3777], ["N", 0.1667, 0.6667, 0.364], ["N", 0.3333, 1.0, 0.364], ["N", 0.1667, 0.1667, 0.364], ["N", 0.3333, 0.5, 0.364], ["N", 0.5, 0.8333, 0.364], ["N", 0.5, 0.3333, 0.364], ["N", 0.6667, 0.6667, 0.364], ["N", 0.8333, 1.0, 0.364], ["N", 0.6667, 0.1667, 0.364], ["N", 0.8333, 0.5, 0.364], ["N", 0.0, 0.8333, 0.364], ["N", 1.0, 0.3333, 0.364], ["H", 0.3333, 1.0, 0.3422], ["H", 0.1667, 0.1667, 0.3422], ["H", 0.3333, 0.5, 0.3422], ["H", 0.5, 0.8333, 0.3422], ["H", 0.6667, 0.6667, 0.3422], ["H", 0.6667, 0.1667, 0.3422], ["H", 0.8333, 0.5, 0.3422], ["H", 0.0, 0.8333, 0.3422], ["H", 1.0, 0.3333, 0.3422], ["Ga", 0.9966, 0.4983, 0.0008], ["Ga", 0.1684, 0.8287, 0.0002], ["Ga", 0.9992, 0.995, 0.9988], ["Ga", 0.1635, 0.3358, 0.9999], ["Ga", 0.3337, 0.6622, 0.9999], ["Ga", 0.3334, 0.1656, 0.0075], ["Ga", 0.5017, 0.5013, 0.9989], ["Ga", 0.669, 0.8337, 0.9992], ["Ga", 0.501, 0.9974, 0.0001], ["Ga", 0.6694, 0.3308, 0.9998], ["Ga", 0.8341, 0.6646, 0.9996], ["Ga", 0.8341, 0.1612, 0.0005], ["N", 0.1664, 0.6634, 0.0141], ["N", 0.3326, 0.9977, 0.0144], ["N", 0.1647, 0.1659, 0.0124], ["N", 0.3337, 0.4963, 0.0139], ["N", 0.5014, 0.8317, 0.0137], ["N", 0.5013, 0.3331, 0.0135], ["N", 0.6682, 0.666, 0.0133], ["N", 0.8367, 0.9973, 0.0141], ["N", 0.6674, 0.1632, 0.0135], ["N", 0.83, 0.4989, 0.0145], ["N", 0.0024, 0.8314, 0.0132], ["N", 0.9972, 0.3307, 0.0145], ["Ga", 0.1667, 0.6658, 0.0555], ["Ga", 0.3333, 0.9978, 0.0565], ["Ga", 0.1642, 0.1666, 0.0558], ["Ga", 0.3337, 0.4999, 0.0553], ["Ga", 0.5006, 0.8328, 0.0552], ["Ga", 0.5024, 0.3358, 0.056], ["Ga", 0.6673, 0.6671, 0.055], ["Ga", 0.8334, 0.9994, 0.0554], ["Ga", 0.6671, 0.1663, 0.0553], ["Ga", 0.8332, 0.5004, 0.0556], ["Ga", 0.0, 0.8328, 0.0551], ["Ga", 0.9994, 0.3331, 0.0557], ["N", 0.0, 0.5, 0.0692], ["N", 0.1667, 0.8333, 0.0692], ["N", 0.0, 0.0, 0.0692], ["N", 0.1667, 0.3333, 0.0692], ["N", 0.3333, 0.6667, 0.0692], ["N", 0.3333, 0.1667, 0.0692], ["N", 0.5, 0.5, 0.0692], ["N", 0.6667, 0.8333, 0.0692], ["N", 0.5, 0.0, 0.0692], ["N", 0.6667, 0.3333, 0.0692], ["N", 0.8333, 0.6667, 0.0692], ["N", 0.8333, 0.1667, 0.0692], ["Ga", 0.0, 0.5, 0.111], ["Ga", 0.1667, 0.8333, 0.111], ["Ga", 0.0, 0.0, 0.111], ["Ga", 0.1667, 0.3333, 0.111], ["Ga", 0.3333, 0.6667, 0.111], ["Ga", 0.3333, 0.1667, 0.111], ["Ga", 0.5, 0.5, 0.111], ["Ga", 0.6667, 0.8333, 0.111], ["Ga", 0.5, 0.0, 0.111], ["Ga", 0.6667, 0.3333, 0.111], ["Ga", 0.8333, 0.6667, 0.111], ["Ga", 0.8333, 0.1667, 0.111], ["N", 0.1667, 0.6667, 0.1247], ["N", 0.3333, 1.0, 0.1247], ["N", 0.1667, 0.1667, 0.1247], ["N", 0.3333, 0.5, 0.1247], ["N", 0.5, 0.8333, 0.1247], ["N", 0.5, 0.3333, 0.1247], ["N", 0.6667, 0.6667, 0.1247], ["N", 0.8333, 1.0, 0.1247], ["N", 0.6667, 0.1667, 0.1247], ["N", 0.8333, 0.5, 0.1247], ["N", 0.0, 0.8333, 0.1247], ["N", 1.0, 0.3333, 0.1247], ["Ga", 0.1667, 0.6667, 0.1666], ["Ga", 0.3333, 1.0, 0.1666], ["Ga", 0.1667, 0.1667, 0.1666], ["Ga", 0.3333, 0.5, 0.1666], ["Ga", 0.5, 0.8333, 0.1666], ["Ga", 0.5, 0.3333, 0.1666], ["Ga", 0.6667, 0.6667, 0.1666], ["Ga", 0.8333, 1.0, 0.1666], ["Ga", 0.6667, 0.1667, 0.1666], ["Ga", 0.8333, 0.5, 0.1666], ["Ga", 0.0, 0.8333, 0.1666], ["Ga", 1.0, 0.3333, 0.1666], ["N", 0.0, 0.5, 0.1802], ["N", 0.1667, 0.8333, 0.1802], ["N", 0.0, 0.0, 0.1802], ["N", 0.1667, 0.3333, 0.1802], ["N", 0.3333, 0.6667, 0.1802], ["N", 0.3333, 0.1667, 0.1802], ["N", 0.5, 0.5, 0.1802], ["N", 0.6667, 0.8333, 0.1802], ["N", 0.5, 0.0, 0.1802], ["N", 0.6667, 0.3333, 0.1802], ["N", 0.8333, 0.6667, 0.1802], ["N", 0.8333, 0.1667, 0.1802], ["Ga", 0.0, 0.5, 0.2221], ["Ga", 0.1667, 0.8333, 0.2221], ["Ga", 0.0, 0.0, 0.2221], ["Ga", 0.1667, 0.3333, 0.2221], ["Ga", 0.3333, 0.6667, 0.2221], ["Ga", 0.3333, 0.1667, 0.2221], ["Ga", 0.5, 0.5, 0.2221], ["Ga", 0.6667, 0.8333, 0.2221], ["Ga", 0.5, 0.0, 0.2221], ["Ga", 0.6667, 0.3333, 0.2221], ["Ga", 0.8333, 0.6667, 0.2221], ["Ga", 0.8333, 0.1667, 0.2221], ["N", 0.1667, 0.6667, 0.2358], ["N", 0.3333, 1.0, 0.2358], ["N", 0.1667, 0.1667, 0.2358], ["N", 0.3333, 0.5, 0.2358], ["N", 0.5, 0.8333, 0.2358], ["N", 0.5, 0.3333, 0.2358], ["N", 0.6667, 0.6667, 0.2358], ["N", 0.8333, 1.0, 0.2358], ["N", 0.6667, 0.1667, 0.2358], ["N", 0.8333, 0.5, 0.2358], ["N", 0.0, 0.8333, 0.2358], ["N", 1.0, 0.3333, 0.2358], ["H", 0.3333, 1.0, 0.2576], ["H", 0.1667, 0.1667, 0.2576], ["H", 0.3333, 0.5, 0.2576], ["H", 0.5, 0.8333, 0.2576], ["H", 0.6667, 0.6667, 0.2576], ["H", 0.6667, 0.1667, 0.2576], ["H", 0.8333, 0.5, 0.2576], ["H", 0.0, 0.8333, 0.2576], ["H", 1.0, 0.3333, 0.2576], ["Sc", 0.8544, 0.7724, 0.8769], ["Ga", 0.2442, 0.7632, 0.7771], ["O", 0.6644, 0.6773, 0.8535], ["Sc", 0.5327, 0.3709, 0.6718], ["O", 0.3833, 0.4207, 0.6875], ["O", 0.9856, 0.936, 0.7909], ["Ga", 0.1331, 0.7895, 0.7128], ["Ga", 0.8924, 0.7946, 0.762], ["O", 0.0116, 0.7887, 0.8432], ["O", 0.5054, 0.5131, 0.96], ["O", 0.9577, 0.4688, 0.9629], ["O", 0.2947, 0.9492, 0.7782], ["O", 0.1885, 0.7043, 0.7401], ["Sc", 0.6028, 0.9262, 0.7703], ["Ga", 0.0442, 0.4464, 0.8847], ["O", 0.3321, 0.6643, 0.9613], ["Ga", 0.3576, 0.0079, 0.6583], ["Sc", 0.3261, 0.4444, 0.9345], ["O", 0.6594, 0.3199, 0.961], ["O", 0.9188, 0.2903, 0.8622], ["O", 0.9021, 0.6435, 0.7746], ["Ga", 0.8568, 0.9977, 0.939], ["Ga", 0.5654, 0.7396, 0.8324], ["O", 0.7754, 0.2681, 0.6954], ["O", 0.0712, 0.5561, 0.8537], ["O", 0.9188, 0.0876, 0.7003], ["O", 0.2358, 0.4174, 0.8075], ["O", 0.3998, 0.7411, 0.7825], ["O", 0.8039, 0.8564, 0.9113], ["O", 0.1256, 0.6761, 0.806], ["O", 0.9564, 0.1489, 0.9097], ["O", 0.1518, 0.058, 0.8717], ["O", 0.5172, 0.5247, 0.6408], ["O", 0.0018, 0.0322, 0.642], ["Ga", 0.0148, 0.8223, 0.9436], ["O", 0.1531, 0.3017, 0.8578], ["Ga", 0.6686, 0.1689, 0.6592], ["O", 0.7418, 0.7986, 0.6881], ["O", 0.5374, 0.8158, 0.7309], ["O", 0.7242, 0.3412, 0.7496], ["Ga", 0.0437, 0.045, 0.7166], ["O", 0.9295, 0.1554, 0.8081], ["Ga", 0.1707, 0.1679, 0.6569], ["O", 0.2147, 0.8388, 0.6398], ["Sc", 0.49, 0.9494, 0.8801], ["O", 0.0013, 0.9756, 0.9588], ["O", 0.0447, 0.8824, 0.7309], ["Sc", 0.6029, 0.4609, 0.882], ["Ga", 0.2839, 0.3099, 0.8325], ["O", 0.6981, 0.8483, 0.9605], ["O", 0.0978, 0.1445, 0.7513], ["O", 0.6008, 0.1039, 0.7901], ["O", 0.5088, 0.0351, 0.6362], ["O", 0.439, 0.7464, 0.8566], ["Ga", 0.2171, 0.9555, 0.8891], ["O", 0.6295, 0.335, 0.9068], ["O", 0.3424, 0.4851, 0.7473], ["Ga", 0.8001, 0.024, 0.8331], ["Ga", 0.4906, 0.9239, 0.7066], ["Ga", 0.4639, 0.1082, 0.7684], ["O", 0.494, 0.5794, 0.9059], ["O", 0.8036, 0.904, 0.7527], ["Ga", 0.1568, 0.7418, 0.8427], ["O", 0.1503, 0.353, 0.9609], ["O", 0.5267, 0.6005, 0.8051], ["Ga", 0.9829, 0.329, 0.9462], ["Ga", 0.6182, 0.2419, 0.716], ["O", 0.3182, 0.1475, 0.6411], ["Ga", 0.7228, 0.5022, 0.7595], ["Ga", 0.8093, 0.1607, 0.889], ["Sc", 0.7975, 0.985, 0.6639], ["O", 0.8478, 0.6674, 0.9591], ["O", 0.2026, 0.1465, 0.6955], ["Ga", 0.0573, 0.9763, 0.8347], ["O", 0.9106, 0.3745, 0.9137], ["Sc", 0.2094, 0.537, 0.7257], ["O", 0.6949, 0.3472, 0.6412], ["Ga", 0.612, 0.513, 0.8255], ["Ga", 0.8869, 0.2228, 0.7174], ["Ga", 0.6768, 0.772, 0.7238], ["Sc", 0.0395, 0.3576, 0.8264], ["Ga", 0.9317, 0.0757, 0.7729], ["O", 0.7595, 0.6031, 0.9073], ["O", 0.0068, 0.5263, 0.6395], ["O", 0.3989, 0.7993, 0.9097], ["O", 0.4591, 0.3812, 0.847], ["Sc", 0.8923, 0.5576, 0.8154], ["O", 0.041, 0.3717, 0.73], ["O", 0.8957, 0.9517, 0.8512], ["O", 0.7096, 0.6484, 0.7444], ["O", 0.633, 0.9967, 0.6816], ["Sc", 0.7966, 0.4659, 0.9333], ["O", 0.3176, 0.6422, 0.6367], ["Ga", 0.3415, 0.8197, 0.9455], ["O", 0.2005, 0.3361, 0.6406], ["O", 0.2093, 0.1313, 0.8166], ["Sc", 0.1929, 0.061, 0.777], ["O", 0.6503, 0.084, 0.9105], ["O", 0.3841, 0.0341, 0.9071], ["O", 0.9007, 0.3871, 0.8026], ["O", 0.8577, 0.1509, 0.9611], ["O", 0.1735, 0.825, 0.96], ["O", 0.6878, 0.0316, 0.8603], ["O", 0.6761, 0.4478, 0.7969], ["O", 0.719, 0.536, 0.6799], ["Sc", 0.5475, 0.1594, 0.9308], ["Sc", 0.348, 0.3212, 0.7262], ["Ga", 0.13, 0.1946, 0.8905], ["O", 0.3144, 0.8901, 0.6931], ["Ga", 0.3836, 0.6454, 0.8901], ["O", 0.4703, 0.9915, 0.9616], ["O", 0.3793, 0.2117, 0.7616], ["O", 0.5103, 0.1694, 0.6802], ["O", 0.8121, 0.1394, 0.7554], ["O", 0.2119, 0.5026, 0.9032], ["Ga", 0.8714, 0.5493, 0.6598], ["Ga", 0.3309, 0.506, 0.6595], ["Ga", 0.37, 0.5541, 0.7838], ["O", 0.0368, 0.664, 0.6846], ["O", 0.2935, 0.8914, 0.8606], ["O", 0.809, 0.1489, 0.6398], ["O", 0.6925, 0.8223, 0.6366], ["O", 0.8481, 0.6781, 0.6367], ["O", 0.7563, 0.5131, 0.8499], ["O", 0.6675, 0.8923, 0.8083], ["Ga", 0.1762, 0.6634, 0.6582], ["O", 0.2754, 0.274, 0.9152], ["O", 0.5293, 0.0618, 0.7351], ["Sc", 0.6633, 0.6814, 0.9342], ["Ga", 0.7741, 0.258, 0.7785], ["Ga", 0.6985, 0.6751, 0.6568], ["O", 0.2441, 0.5783, 0.685], ["O", 0.0489, 0.8196, 0.9055], ["O", 0.5348, 0.3518, 0.7169]]}, "structure_after_r2scan": {"lattice_angstrom": [[9.567, 5.524, 0.0], [-9.567, 5.524, 0.0], [0.0, 0.0, 46.779]], "sites_fractional": [["Ga", 0.0049, 0.5052, 0.5998], ["Ga", 0.1758, 0.8374, 0.6005], ["Ga", 0.0018, 0.0051, 0.602], ["Ga", 0.1748, 0.3395, 0.6006], ["Ga", 0.337, 0.6685, 0.597], ["Ga", 0.336, 0.1669, 0.6], ["Ga", 0.5077, 0.5066, 0.6003], ["Ga", 0.6721, 0.8352, 0.5984], ["Ga", 0.5059, 0.0071, 0.5984], ["Ga", 0.676, 0.3393, 0.6012], ["Ga", 0.8413, 0.6728, 0.5979], ["Ga", 0.8356, 0.1689, 0.6004], ["N", 0.1697, 0.6703, 0.5851], ["N", 0.3372, 0.004, 0.5853], ["N", 0.1703, 0.1702, 0.587], ["N", 0.3405, 0.5013, 0.5854], ["N", 0.5053, 0.8383, 0.5861], ["N", 0.5048, 0.3362, 0.5881], ["N", 0.6717, 0.6684, 0.585], ["N", 0.8383, 0.0043, 0.5859], ["N", 0.6735, 0.1739, 0.5854], ["N", 0.8388, 0.5041, 0.5856], ["N", 0.0097, 0.8425, 0.5871], ["N", 0.0059, 0.337, 0.5876], ["Ga", 0.1662, 0.6673, 0.544], ["Ga", 0.3333, 0.0003, 0.5441], ["Ga", 0.1667, 0.1668, 0.545], ["Ga", 0.3341, 0.4993, 0.5441], ["Ga", 0.5011, 0.8345, 0.5442], ["Ga", 0.5009, 0.3337, 0.5453], ["Ga", 0.6669, 0.6665, 0.5439], ["Ga", 0.8346, 0.0011, 0.5445], ["Ga", 0.668, 0.1682, 0.5443], ["Ga", 0.8338, 0.5, 0.5443], ["Ga", 0.0021, 0.8357, 0.5449], ["Ga", 0.0008, 0.3338, 0.5451], ["N", 0.0, 0.5, 0.5306], ["N", 0.1667, 0.8333, 0.5306], ["N", 0.0, 0.0, 0.5306], ["N", 0.1667, 0.3333, 0.5306], ["N", 0.3333, 0.6667, 0.5306], ["N", 0.3333, 0.1667, 0.5306], ["N", 0.5, 0.5, 0.5306], ["N", 0.6667, 0.8333, 0.5306], ["N", 0.5, 0.0, 0.5306], ["N", 0.6667, 0.3333, 0.5306], ["N", 0.8333, 0.6667, 0.5306], ["N", 0.8333, 0.1667, 0.5306], ["Ga", 0.0, 0.5, 0.4887], ["Ga", 0.1667, 0.8333, 0.4887], ["Ga", 0.0, 0.0, 0.4887], ["Ga", 0.1667, 0.3333, 0.4887], ["Ga", 0.3333, 0.6667, 0.4887], ["Ga", 0.3333, 0.1667, 0.4887], ["Ga", 0.5, 0.5, 0.4887], ["Ga", 0.6667, 0.8333, 0.4887], ["Ga", 0.5, 0.0, 0.4887], ["Ga", 0.6667, 0.3333, 0.4887], ["Ga", 0.8333, 0.6667, 0.4887], ["Ga", 0.8333, 0.1667, 0.4887], ["N", 0.1667, 0.6667, 0.4751], ["N", 0.3333, 1.0, 0.4751], ["N", 0.1667, 0.1667, 0.4751], ["N", 0.3333, 0.5, 0.4751], ["N", 0.5, 0.8333, 0.4751], ["N", 0.5, 0.3333, 0.4751], ["N", 0.6667, 0.6667, 0.4751], ["N", 0.8333, 1.0, 0.4751], ["N", 0.6667, 0.1667, 0.4751], ["N", 0.8333, 0.5, 0.4751], ["N", 0.0, 0.8333, 0.4751], ["N", 1.0, 0.3333, 0.4751], ["Ga", 0.1667, 0.6667, 0.4332], ["Ga", 0.3333, 1.0, 0.4332], ["Ga", 0.1667, 0.1667, 0.4332], ["Ga", 0.3333, 0.5, 0.4332], ["Ga", 0.5, 0.8333, 0.4332], ["Ga", 0.5, 0.3333, 0.4332], ["Ga", 0.6667, 0.6667, 0.4332], ["Ga", 0.8333, 1.0, 0.4332], ["Ga", 0.6667, 0.1667, 0.4332], ["Ga", 0.8333, 0.5, 0.4332], ["Ga", 0.0, 0.8333, 0.4332], ["Ga", 1.0, 0.3333, 0.4332], ["N", 0.0, 0.5, 0.4195], ["N", 0.1667, 0.8333, 0.4195], ["N", 0.0, 0.0, 0.4195], ["N", 0.1667, 0.3333, 0.4195], ["N", 0.3333, 0.6667, 0.4195], ["N", 0.3333, 0.1667, 0.4195], ["N", 0.5, 0.5, 0.4195], ["N", 0.6667, 0.8333, 0.4195], ["N", 0.5, 0.0, 0.4195], ["N", 0.6667, 0.3333, 0.4195], ["N", 0.8333, 0.6667, 0.4195], ["N", 0.8333, 0.1667, 0.4195], ["Ga", 0.0, 0.5, 0.3777], ["Ga", 0.1667, 0.8333, 0.3777], ["Ga", 0.0, 0.0, 0.3777], ["Ga", 0.1667, 0.3333, 0.3777], ["Ga", 0.3333, 0.6667, 0.3777], ["Ga", 0.3333, 0.1667, 0.3777], ["Ga", 0.5, 0.5, 0.3777], ["Ga", 0.6667, 0.8333, 0.3777], ["Ga", 0.5, 0.0, 0.3777], ["Ga", 0.6667, 0.3333, 0.3777], ["Ga", 0.8333, 0.6667, 0.3777], ["Ga", 0.8333, 0.1667, 0.3777], ["N", 0.1667, 0.6667, 0.364], ["N", 0.3333, 1.0, 0.364], ["N", 0.1667, 0.1667, 0.364], ["N", 0.3333, 0.5, 0.364], ["N", 0.5, 0.8333, 0.364], ["N", 0.5, 0.3333, 0.364], ["N", 0.6667, 0.6667, 0.364], ["N", 0.8333, 1.0, 0.364], ["N", 0.6667, 0.1667, 0.364], ["N", 0.8333, 0.5, 0.364], ["N", 0.0, 0.8333, 0.364], ["N", 1.0, 0.3333, 0.364], ["H", 0.3333, 1.0, 0.3422], ["H", 0.1667, 0.1667, 0.3422], ["H", 0.3333, 0.5, 0.3422], ["H", 0.5, 0.8333, 0.3422], ["H", 0.6667, 0.6667, 0.3422], ["H", 0.6667, 0.1667, 0.3422], ["H", 0.8333, 0.5, 0.3422], ["H", 0.0, 0.8333, 0.3422], ["H", 1.0, 0.3333, 0.3422], ["Ga", 0.9948, 0.4984, 0.0003], ["Ga", 0.1668, 0.8291, 0.0002], ["Ga", 0.9975, 0.9954, 0.9989], ["Ga", 0.1619, 0.3367, 0.9995], ["Ga", 0.3319, 0.6631, 0.9995], ["Ga", 0.3323, 0.1657, 0.0069], ["Ga", 0.4994, 0.501, 0.9986], ["Ga", 0.6664, 0.8334, 0.9991], ["Ga", 0.4994, 0.9986, 0.9994], ["Ga", 0.6678, 0.3314, 0.999], ["Ga", 0.8317, 0.6643, 0.9992], ["Ga", 0.8328, 0.162, 0.0003], ["N", 0.1644, 0.6633, 0.0139], ["N", 0.3313, 0.9979, 0.0144], ["N", 0.1636, 0.1666, 0.0123], ["N", 0.3321, 0.4971, 0.0136], ["N", 0.4997, 0.8328, 0.0134], ["N", 0.5002, 0.3333, 0.0133], ["N", 0.6664, 0.6658, 0.0131], ["N", 0.8348, 0.9977, 0.014], ["N", 0.6661, 0.1641, 0.0131], ["N", 0.8285, 0.4991, 0.0141], ["N", 0.0004, 0.8314, 0.0131], ["N", 0.996, 0.3314, 0.0144], ["Ga", 0.1664, 0.6657, 0.0553], ["Ga", 0.3333, 0.9979, 0.0563], ["Ga", 0.1641, 0.1669, 0.0556], ["Ga", 0.3335, 0.5001, 0.0551], ["Ga", 0.5003, 0.8331, 0.055], ["Ga", 0.5024, 0.3358, 0.0557], ["Ga", 0.6671, 0.667, 0.0548], ["Ga", 0.8331, 0.9995, 0.0553], ["Ga", 0.6669, 0.1664, 0.055], ["Ga", 0.833, 0.5004, 0.0553], ["Ga", 0.9996, 0.8326, 0.0551], ["Ga", 0.9992, 0.3333, 0.0555], ["N", 0.0, 0.5, 0.0692], ["N", 0.1667, 0.8333, 0.0692], ["N", 0.0, 0.0, 0.0692], ["N", 0.1667, 0.3333, 0.0692], ["N", 0.3333, 0.6667, 0.0692], ["N", 0.3333, 0.1667, 0.0692], ["N", 0.5, 0.5, 0.0692], ["N", 0.6667, 0.8333, 0.0692], ["N", 0.5, 0.0, 0.0692], ["N", 0.6667, 0.3333, 0.0692], ["N", 0.8333, 0.6667, 0.0692], ["N", 0.8333, 0.1667, 0.0692], ["Ga", 0.0, 0.5, 0.111], ["Ga", 0.1667, 0.8333, 0.111], ["Ga", 0.0, 0.0, 0.111], ["Ga", 0.1667, 0.3333, 0.111], ["Ga", 0.3333, 0.6667, 0.111], ["Ga", 0.3333, 0.1667, 0.111], ["Ga", 0.5, 0.5, 0.111], ["Ga", 0.6667, 0.8333, 0.111], ["Ga", 0.5, 0.0, 0.111], ["Ga", 0.6667, 0.3333, 0.111], ["Ga", 0.8333, 0.6667, 0.111], ["Ga", 0.8333, 0.1667, 0.111], ["N", 0.1667, 0.6667, 0.1247], ["N", 0.3333, 1.0, 0.1247], ["N", 0.1667, 0.1667, 0.1247], ["N", 0.3333, 0.5, 0.1247], ["N", 0.5, 0.8333, 0.1247], ["N", 0.5, 0.3333, 0.1247], ["N", 0.6667, 0.6667, 0.1247], ["N", 0.8333, 1.0, 0.1247], ["N", 0.6667, 0.1667, 0.1247], ["N", 0.8333, 0.5, 0.1247], ["N", 0.0, 0.8333, 0.1247], ["N", 1.0, 0.3333, 0.1247], ["Ga", 0.1667, 0.6667, 0.1666], ["Ga", 0.3333, 1.0, 0.1666], ["Ga", 0.1667, 0.1667, 0.1666], ["Ga", 0.3333, 0.5, 0.1666], ["Ga", 0.5, 0.8333, 0.1666], ["Ga", 0.5, 0.3333, 0.1666], ["Ga", 0.6667, 0.6667, 0.1666], ["Ga", 0.8333, 1.0, 0.1666], ["Ga", 0.6667, 0.1667, 0.1666], ["Ga", 0.8333, 0.5, 0.1666], ["Ga", 0.0, 0.8333, 0.1666], ["Ga", 1.0, 0.3333, 0.1666], ["N", 0.0, 0.5, 0.1802], ["N", 0.1667, 0.8333, 0.1802], ["N", 0.0, 0.0, 0.1802], ["N", 0.1667, 0.3333, 0.1802], ["N", 0.3333, 0.6667, 0.1802], ["N", 0.3333, 0.1667, 0.1802], ["N", 0.5, 0.5, 0.1802], ["N", 0.6667, 0.8333, 0.1802], ["N", 0.5, 0.0, 0.1802], ["N", 0.6667, 0.3333, 0.1802], ["N", 0.8333, 0.6667, 0.1802], ["N", 0.8333, 0.1667, 0.1802], ["Ga", 0.0, 0.5, 0.2221], ["Ga", 0.1667, 0.8333, 0.2221], ["Ga", 0.0, 0.0, 0.2221], ["Ga", 0.1667, 0.3333, 0.2221], ["Ga", 0.3333, 0.6667, 0.2221], ["Ga", 0.3333, 0.1667, 0.2221], ["Ga", 0.5, 0.5, 0.2221], ["Ga", 0.6667, 0.8333, 0.2221], ["Ga", 0.5, 0.0, 0.2221], ["Ga", 0.6667, 0.3333, 0.2221], ["Ga", 0.8333, 0.6667, 0.2221], ["Ga", 0.8333, 0.1667, 0.2221], ["N", 0.1667, 0.6667, 0.2358], ["N", 0.3333, 1.0, 0.2358], ["N", 0.1667, 0.1667, 0.2358], ["N", 0.3333, 0.5, 0.2358], ["N", 0.5, 0.8333, 0.2358], ["N", 0.5, 0.3333, 0.2358], ["N", 0.6667, 0.6667, 0.2358], ["N", 0.8333, 1.0, 0.2358], ["N", 0.6667, 0.1667, 0.2358], ["N", 0.8333, 0.5, 0.2358], ["N", 0.0, 0.8333, 0.2358], ["N", 1.0, 0.3333, 0.2358], ["H", 0.3333, 1.0, 0.2576], ["H", 0.1667, 0.1667, 0.2576], ["H", 0.3333, 0.5, 0.2576], ["H", 0.5, 0.8333, 0.2576], ["H", 0.6667, 0.6667, 0.2576], ["H", 0.6667, 0.1667, 0.2576], ["H", 0.8333, 0.5, 0.2576], ["H", 0.0, 0.8333, 0.2576], ["H", 1.0, 0.3333, 0.2576], ["Sc", 0.8588, 0.7876, 0.879], ["Ga", 0.2457, 0.7655, 0.7763], ["O", 0.6694, 0.6723, 0.8595], ["Sc", 0.5378, 0.3841, 0.6733], ["O", 0.391, 0.4322, 0.6886], ["O", 0.9668, 0.9156, 0.7909], ["Ga", 0.1385, 0.7958, 0.712], ["Ga", 0.8261, 0.7696, 0.7714], ["O", 0.9986, 0.7786, 0.8439], ["O", 0.5007, 0.5105, 0.9597], ["O", 0.9547, 0.4692, 0.9624], ["O", 0.3162, 0.9549, 0.7781], ["O", 0.1861, 0.703, 0.7396], ["Sc", 0.5771, 0.9097, 0.7743], ["Ga", 0.0409, 0.4482, 0.8832], ["O", 0.3297, 0.6681, 0.9609], ["Ga", 0.3589, 0.0157, 0.6584], ["Sc", 0.3207, 0.4383, 0.9336], ["O", 0.6553, 0.3224, 0.9602], ["O", 0.9119, 0.2941, 0.8613], ["O", 0.8204, 0.6074, 0.7826], ["Ga", 0.8506, 0.9996, 0.9396], ["Ga", 0.5675, 0.7132, 0.8353], ["O", 0.7918, 0.2817, 0.693], ["O", 0.066, 0.5594, 0.8521], ["O", 0.9159, 0.0811, 0.7001], ["O", 0.225, 0.4036, 0.8069], ["O", 0.3874, 0.7239, 0.7839], ["O", 0.7986, 0.8597, 0.9123], ["O", 0.1163, 0.6966, 0.8041], ["O", 0.9482, 0.1483, 0.909], ["O", 0.1365, 0.0483, 0.8705], ["O", 0.5205, 0.5291, 0.641], ["O", 0.0004, 0.036, 0.6416], ["Ga", 0.0123, 0.8245, 0.9441], ["O", 0.1378, 0.2874, 0.8564], ["Ga", 0.6738, 0.18, 0.6588], ["O", 0.7301, 0.8003, 0.6889], ["O", 0.5176, 0.8181, 0.7315], ["O", 0.7602, 0.3713, 0.7456], ["Ga", 0.0466, 0.0434, 0.7154], ["O", 0.9095, 0.144, 0.8068], ["Ga", 0.1689, 0.1718, 0.6565], ["O", 0.2219, 0.8431, 0.6393], ["Sc", 0.4858, 0.9499, 0.8798], ["O", 0.9957, 0.9758, 0.959], ["O", 0.0656, 0.8949, 0.7302], ["Sc", 0.6048, 0.4701, 0.8778], ["Ga", 0.2625, 0.2842, 0.8311], ["O", 0.6922, 0.8459, 0.9605], ["O", 0.0827, 0.1308, 0.7512], ["O", 0.6154, 0.1095, 0.7873], ["O", 0.5112, 0.0499, 0.6362], ["O", 0.4398, 0.7371, 0.8565], ["Ga", 0.2139, 0.9581, 0.8887], ["O", 0.6274, 0.3411, 0.9051], ["O", 0.3513, 0.4863, 0.7484], ["Ga", 0.7824, 0.013, 0.8323], ["Ga", 0.4929, 0.9429, 0.7078], ["Ga", 0.4734, 0.136, 0.7689], ["O", 0.4873, 0.5767, 0.9063], ["O", 0.7653, 0.9035, 0.7577], ["Ga", 0.1541, 0.7465, 0.8421], ["O", 0.1473, 0.3547, 0.9605], ["O", 0.5277, 0.5787, 0.8059], ["Ga", 0.98, 0.3309, 0.9453], ["Ga", 0.6374, 0.2583, 0.7152], ["O", 0.3144, 0.1472, 0.6408], ["Ga", 0.6731, 0.4759, 0.7535], ["Ga", 0.8034, 0.1633, 0.8882], ["Sc", 0.7934, 0.9887, 0.6642], ["O", 0.8438, 0.6682, 0.9587], ["O", 0.2034, 0.1559, 0.6945], ["Ga", 0.0406, 0.9635, 0.8324], ["O", 0.9088, 0.3772, 0.9127], ["Sc", 0.2396, 0.5574, 0.7244], ["O", 0.7037, 0.3578, 0.6408], ["Ga", 0.5739, 0.4376, 0.8164], ["Ga", 0.9141, 0.2435, 0.7134], ["Ga", 0.6622, 0.7815, 0.7242], ["Sc", 0.0263, 0.3424, 0.8251], ["Ga", 0.9199, 0.081, 0.7703], ["O", 0.7613, 0.6051, 0.9057], ["O", 0.0114, 0.5318, 0.6391], ["O", 0.3914, 0.7989, 0.9093], ["O", 0.4399, 0.3581, 0.8451], ["Sc", 0.8994, 0.563, 0.817], ["O", 0.0927, 0.3762, 0.717], ["O", 0.8848, 0.9482, 0.8501], ["O", 0.6896, 0.6521, 0.7444], ["O", 0.6312, 0.0052, 0.6817], ["Sc", 0.7925, 0.4674, 0.9318], ["O", 0.3098, 0.6336, 0.6348], ["Ga", 0.3392, 0.8235, 0.9452], ["O", 0.2069, 0.3423, 0.6407], ["O", 0.192, 0.1111, 0.8132], ["Sc", 0.1721, 0.0254, 0.7724], ["O", 0.6461, 0.0864, 0.9102], ["O", 0.3817, 0.0372, 0.906], ["O", 0.9024, 0.3936, 0.8014], ["O", 0.8552, 0.1533, 0.9609], ["O", 0.1709, 0.8273, 0.9602], ["O", 0.6806, 0.0367, 0.8595], ["O", 0.5706, 0.3467, 0.7837], ["O", 0.7251, 0.5435, 0.6808], ["Sc", 0.5445, 0.166, 0.9296], ["Sc", 0.3359, 0.3182, 0.7262], ["Ga", 0.1183, 0.1873, 0.8898], ["O", 0.3185, 0.9085, 0.6934], ["Ga", 0.379, 0.6447, 0.8905], ["O", 0.4671, 0.9962, 0.961], ["O", 0.3409, 0.1791, 0.7545], ["O", 0.5212, 0.1913, 0.6806], ["O", 0.8527, 0.185, 0.7513], ["O", 0.2062, 0.4983, 0.9019], ["Ga", 0.875, 0.5513, 0.6599], ["Ga", 0.3383, 0.5145, 0.6597], ["Ga", 0.3674, 0.5422, 0.7856], ["O", 0.0428, 0.6674, 0.6841], ["O", 0.2907, 0.8933, 0.8601], ["O", 0.8075, 0.1499, 0.6392], ["O", 0.6941, 0.8252, 0.6367], ["O", 0.849, 0.6801, 0.637], ["O", 0.7213, 0.4753, 0.8404], ["O", 0.6481, 0.8675, 0.8106], ["Ga", 0.1827, 0.6694, 0.6577], ["O", 0.2627, 0.2651, 0.9147], ["O", 0.5383, 0.0866, 0.7346], ["Sc", 0.6588, 0.6787, 0.934], ["Ga", 0.7821, 0.2705, 0.775], ["Ga", 0.7021, 0.6811, 0.6575], ["O", 0.2815, 0.6183, 0.6848], ["O", 0.0481, 0.8242, 0.9062], ["O", 0.547, 0.3691, 0.7214]]}, "definitions": "The barrier for holes is the channel's valence edge less the insulator's, and that for electrons is the insulator's conduction edge less the channel's. By our own rule, the glass's valence edge passes over one filled level for every 20 anions, which in oxides usually puts it 0.2 to 0.7 eV under the highest, and with nitrogen can put it further. Its conduction edge passes over up to as many empty levels that are spread over fewer than ten atoms.", "run_times": ["r²SCAN and HSE06 on the channel's crystal (4 atoms): 11 s on 16 vCPUs (Intel Xeon).", "melt, quench and vibrations of the glass with PET-MAD, 6 runs (115 atoms): 1,073 to 2,518 s each on 4 vCPUs (AMD EPYC, Intel Xeon).", "r²SCAN relaxation of the glass in the DFT code, 6 runs (115 atoms): 68 to 419 s each on 16 vCPUs (AMD EPYC, Intel Xeon).", "levels of the glass in the DFT code, once with HSE06 and twice with dielectric-dependent PBE0, 6 runs (115 atoms): 384 to 700 s each on 16 vCPUs (AMD EPYC, Intel Xeon).", "melt and quench of the insulator on the channel with PET-MAD, 10 runs (302 atoms): 812 to 4,090 s each on 16 vCPUs (AMD EPYC, Intel Xeon).", "r²SCAN relaxation of the stack in the DFT code, 10 runs (392 atoms): 371 to 760 s each on 16 vCPUs (AMD EPYC)."]}